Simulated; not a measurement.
{"material": "amorphous Sn₃₂Zn₂₉Ga₂₅In₁₄ oxide", "family": "amorphous oxide semiconductors", "design": {"base": "Sn", "second": "Zn", "second_percent": 29, "third": "Ga", "third_percent": 25, "fourth": "In", "fourth_percent": 14}, "nominal_atomic_percent": {"Ga": 9.94, "In": 5.57, "O": 60.24, "Sn": 12.72, "Zn": 11.53}, "method": "The learned potential PET-MAD-S 1.6 cooled 6 melts of about 103 atoms (starting temperature 3400 to 4000 K) at 74 to 87 K/ps, with its pressure corrected to DFT's, to 45% of their starting temperature, and then to 300 K in a few ps. r²SCAN+rVV10 then relaxed each glass's atoms and volume at 0 K. Springs kept the hot anions from pairing. So fast a quench leaves more disorder than a real glass has, and the composition may really crystallise or unmix. VASP then calculated the cells in r²SCAN+rVV10 at one k-point, without spin. A cell counts as relaxed if no force is over 0.15 eV/Å. A learned potential proposes how the ions follow a strain or a field, and directions in which it slides are pinned. That can leave one cell's modulus a fifth too high. The moduli are Voigt's averages, an upper bound. Neighbours are counted within 1.32 times the cation's usual distance to its three nearest anions, and their means are over the cations. The mean bond length averages each kind of bond's median. The formation energy is from the elements' crystals and molecules, whose runs had their own cutoff and k-meshes, with no correction. The electrons' responses are plain r²SCAN's. ε∞ is from our DFT code, by perturbation theory on a 3×3×3 mesh, with the cells as VASP had relaxed them. The ions' part of κ is VASP's, with Born charges from a finite field at one k-point. The spectrum is VASP's, of independent electrons on a 3×3×3 mesh, with the empty bands raised by HSE06's shift. Tauc's line is fitted where α is 30,000 to 200,000 per cm, and no gap is given where it ends well below the cells' lowest transitions. The index is at 633 nm, from our DFT code's ε∞, with that spectrum's dispersion.", "check_against_measurements": {"summary": "Against measurements on dense films and bulk glasses of oxides and oxynitrides, this method's mean error, and its root-mean-square error in a change, were: density 1% low and 5% (45 cases); Young's modulus 18% low and 21% (29 cases); index 1% high and 3% (34 cases); dielectric constant κ 3% low and 37% (76 cases); Tauc gap 13% low and 23% (31 cases, and 1 with no value). Over amorphous materials of all sorts, they were 1% high and 2% for 50 bond lengths, and 1% high and 13% for 53 coordination numbers. No formation energy or thermal conductivity was compared. Those cases had ε∞ from VASP's finite field at one k-point, so the index and κ with our DFT code's ε∞ haven't been compared with measurements.", "properties": {"density": {"bar": "met", "least_change_taken_as_resolved": "12%"}, "Young's modulus": {"bar": "missed, with an error in a change of 21% (23% among films), against a bar of 11% and 64% for predicting no change", "least_change_taken_as_resolved": "26%"}, "refractive index": {"bar": "missed, with an error in a change of 4.1% among films, against a bar of 3.5% and 19% for predicting no change", "least_change_taken_as_resolved": "7%"}, "dielectric constant κ": {"bar": "missed, with an error in a change of 37% (45% among films), against a bar of 15% and 90% for predicting no change", "least_change_taken_as_resolved": "57%"}, "mean bond length": {"bar": "missed, with an error in a change of 2.7% among films, against a bar of 2% and 22% for predicting no change", "least_change_taken_as_resolved": "4%"}, "mean coordination number": {"bar": "missed, with an error in a change of 13% (15% among films), against a bar of 10% and 69% for predicting no change", "least_change_taken_as_resolved": "17%"}}}, "density_g_per_cm3": {"mean": 6.012, "standard_error": 0.056, "cells": 5}, "youngs_modulus_gpa": {"mean": 101.241, "standard_error": 4.058, "cells": 5}, "refractive_index": {"mean": 2.086, "standard_error": 0.017, "cells": 4}, "static_dielectric_constant": {"mean": 14.553, "standard_error": 0.976, "cells": 4}, "mean_coordination": {"mean": 4.946, "standard_error": 0.064, "cells": 5}, "mean_bond_length_angstrom": {"mean": 2.016, "standard_error": 0.006, "cells": 5}, "formation_energy_ev_per_atom": {"mean": -1.765, "standard_error": 0.005, "cells": 5}, "reuss_lower_bound_on_youngs_modulus_gpa": 84.61, "neighbours": {"Ga": {"O": {"number": 4.431, "median_distance_angstrom": 1.881}}, "In": {"O": {"number": 5.517, "median_distance_angstrom": 2.144}}, "O": {"Ga": {"number": 0.731, "median_distance_angstrom": 1.881}, "In": {"number": 0.518, "median_distance_angstrom": 2.144}, "Sn": {"number": 1.178, "median_distance_angstrom": 2.055}, "Zn": {"number": 0.838, "median_distance_angstrom": 1.998}}, "Sn": {"O": {"number": 5.6, "median_distance_angstrom": 2.055}}, "Zn": {"O": {"number": 4.39, "median_distance_angstrom": 1.998}}}, "notes_on_the_results": {"remarks": ["Cell 5 gave no relaxation. The relaxation stalled.", "HSE06's highest filled and lowest empty levels at Γ, which may be a defect's, lie 2.64, 2.11, 2.47, 2.23 eV apart in the cells. It puts the six levels on each side of the gap 1.19 eV further apart, on average, than r²SCAN does.", "No Tauc gap is given, since the fitted line ends below the cells' lowest transitions.", "The cells' own indices are 2.050, 2.130, 2.080, 2.085, and those cells' mean density is 6.035 g/cm³."]}, "run_times": ["r²SCAN response to a field in our DFT code, 4 runs (101 to 103 atoms): 29 to 36 s each on one H100."]}